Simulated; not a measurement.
{"formula": "TlBi2O4Cl", "space_group": "P4/mmm", "property": "refractive index and optical absorption", "method": {"name": "r²SCAN by independent particles, moved to HSE06's gap, without excitons, local fields, phonons or spin–orbit coupling", "program": "dft", "known_error": "In our tests on 54 crystals with direct gaps over 1.2 eV, it missed the refractive index measured below the gap by 3% on average, while Abbe numbers were about a quarter too high, and absorption near the edge was often only half the measured."}, "notes": ["If p, d or f levels of Tl and Bi form a band edge, spin–orbit coupling mixes them, which can brighten a weak or forbidden transition, though not one that parity forbids, and can shrink the spread between polarisations.", "The onsets share the error of HSE06's gap. In our tests on ten halides of Tl or Pb, HSE06 without spin–orbit coupling missed the measured gap by 0.3 eV on average, either way.", "Coordinates of k are in the reciprocal axes of the conventional cell.", "The remaining notes are on the crystal's structure and ground state.", "The gap in r²SCAN is typically 20 to 30% too narrow, by our tests.", "With spin–orbit coupling a gap in r²SCAN is usually too narrow, so it needn't be nearer the real one than the gap without."], "caution": "Some of these results are doubtful; see the notes after them.", "values": {"refractive_index_at_long_wavelengths": 2.3, "electronic_permittivity": 5.29, "refractive_index_at_589_nm": 2.4, "refractive_index_at_589_nm_by_polarisation": {"across c": 2.43, "along c": 2.34}, "birefringence_at_long_wavelengths": 0.093, "birefringence_at_589_nm": 0.09, "abbe_number": null, "onset_of_direct_absorption_at_1_per_μm_eV": 3.0, "onset_above_band_gap_eV": 0.65, "onset_of_direct_absorption_at_10_per_μm_eV": 3.94, "direct_absorption_at_589_nm_per_μm": 0, "efficiency_of_an_ideal_solar_cell_0.5_μm_thick_by_direct_absorption_percent": 3.1}, "structure": {"cell": {"a": 3.861, "c": 9.026}, "sites": [["Tl", "1a", 0, 0, 0], ["Bi", "2h", 0.5, 0.5, 0.2772], ["Cl", "1b", 0, 0, 0.5], ["O", "4i", 0, 0.5, 0.1548]], "relaxed_in": "r²SCAN", "starting_structure": "a calculated one, made by putting other elements into a structure from the Materials Project or the Crystallography Open Database and relaxing it with the learned potential PET-OMat"}, "ground_state": {"method": "r²SCAN", "program": "dft", "energy_above_hull_meV_per_atom": 0, "magnetic_order": "none"}, "notes_on_the_results": {"notes": ["Every transition is moved up by 0.65 eV, which makes the least direct gap 2.98 eV, as in HSE06. The band gap in HSE06 is 2.35 eV, and without phonons nothing is absorbed between the two.", "The transition across r²SCAN's least direct gap, at a point near k = (0.04, 0, 0), is weak: its Kane energy 2|p|²/m is 0.79 eV, as a mean over polarisations (0.00 across c and 2.4 along c). The first transition at that point whose mean Kane energy is 1 eV or more lies 0.87 eV higher.", "Some polarisation reaches 1 per μm at 2.98 eV, and at 3.56 eV all of them do, a spread of 0.59 eV. By axis, it is first reached at 3.56 eV across c and 2.98 eV along c.", "Up to 10 eV, the mean ε₂, smoothed by 0.1 eV, has peaks of 4.7 at 4.5 eV and 8.9 at 7.5 eV.", "The mean index rises by 0.0879 from 656 to 486 nm, for an Abbe number of 16.0, which doesn't count, since with phonons the crystal would absorb some of that light across its indirect gap.", "Sunlight (AM1.5G) offers 8.2 mA/cm² above the band gap of 2.35 eV, of which a film 500 nm thick on a mirror, with no reflection at its front, absorbs 1.7 by direct transitions. With only the radiative loss of a perfect absorber with that gap, a film's efficiency would be 3.1%. With so indirect a gap a real film also absorbs with a phonon's help, as silicon does, and could be far more efficient.", "Spin–orbit coupling, which is left out, narrows the least direct gap by 0.17 eV, and may move the onsets by as much."]}, "run_times": {"this_property": ["HSE06 single point with band energies (8 atoms, 72 k-points, bands at 4 k-points): 14 s on 16 vCPUs (Intel Xeon).", "r²SCAN single point with independent-particle optics (8 atoms, 147 k-points, 65 bands, k·p interpolation between the k-points): 53 s on 4 vCPUs (Intel Xeon).", "r²SCAN single point with independent-particle optics (8 atoms, 147 k-points, 1 k-point for the optics, 13 empty bands): 10 s on 4 vCPUs (Intel Xeon).", "Together these used 7.9 vCPU-minutes."]}}